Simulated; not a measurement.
{"formula": "Zn4In2O7", "space_group": "P6_3/mmc", "property": "Raman spectrum", "method": {"name": "harmonic modes at Γ, from force constants, Born charges and Raman tensors by perturbation theory in r²SCAN, with Placzek's formula for a powder's areas at 532 nm and 300 K, off resonance", "program": "The DFT code, with our own scripts for the modes, their symmetries and their areas", "known_error": "In our tests on 40 insulators, half of 110 measured Raman lines were met within 1.4%, and nine in ten within 7%; the line of largest area was the one that is measured strongest in 8 of 10 crystals (whose spectra we took from memory), and no efficiency was set against a measured one."}, "notes": ["Strongest means of largest area. Widths aren't calculated, and a narrow line may stand taller.", "Only a few kinds of bond are examined in naming a mode's motion, so it may also stretch others.", "The remaining notes are on the crystal's structure and ground state.", "The gap of an oxide of Zn, Cd, In or tetravalent Sn in r²SCAN is often half the real one."], "caution": "Some of these results are doubtful; see the notes after them.", "values": {"lines_allowed_by_symmetry": 17, "strongest_line_cm-1": 509, "strongest_line_percent_of_area": 62, "strongest_line_efficiency_1e-9_per_cm_per_sr": 910, "total_efficiency_1e-9_per_cm_per_sr": 1500, "lines": [{"frequency_cm-1": 26, "symmetry": "E2g", "area_percent_of_strongest": null, "kinetic_energy_and_motion": "Zn 48%, In 36%, O 16%"}, {"frequency_cm-1": 58, "symmetry": "E1g", "area_percent_of_strongest": "<1", "kinetic_energy_and_motion": "Zn 84%, O 16%"}, {"frequency_cm-1": 73, "symmetry": "E2g", "area_percent_of_strongest": 1, "kinetic_energy_and_motion": "Zn 66%, In 20%"}, {"frequency_cm-1": 92, "symmetry": "E1g", "area_percent_of_strongest": "<1", "kinetic_energy_and_motion": "Zn 88%"}, {"frequency_cm-1": 105, "symmetry": "E2g", "area_percent_of_strongest": 1, "kinetic_energy_and_motion": "Zn 58%, In 32%"}, {"frequency_cm-1": 132, "symmetry": "A1g", "area_percent_of_strongest": "<1", "kinetic_energy_and_motion": "Zn 84%, O 16%"}, {"frequency_cm-1": 224, "symmetry": "A1g", "area_percent_of_strongest": 1, "kinetic_energy_and_motion": "Zn 94%"}, {"frequency_cm-1": 326, "symmetry": "E1g", "area_percent_of_strongest": "<1", "kinetic_energy_and_motion": "O 90%; stretches Zn–O and In–O"}, {"frequency_cm-1": 326, "symmetry": "E2g", "area_percent_of_strongest": "<1", "kinetic_energy_and_motion": "O 90%; stretches Zn–O and In–O"}, {"frequency_cm-1": 342, "symmetry": "E1g", "area_percent_of_strongest": "<1", "kinetic_energy_and_motion": "O 92%; stretches Zn–O"}, {"frequency_cm-1": 342, "symmetry": "E2g", "area_percent_of_strongest": "<1", "kinetic_energy_and_motion": "O 92%; stretches Zn–O"}, {"frequency_cm-1": 358, "symmetry": "E1g", "area_percent_of_strongest": "<1", "kinetic_energy_and_motion": "O 89%; stretches Zn–O"}, {"frequency_cm-1": 359, "symmetry": "E2g", "area_percent_of_strongest": "<1", "kinetic_energy_and_motion": "O 89%; stretches Zn–O"}, {"frequency_cm-1": 509, "symmetry": "A1g", "area_percent_of_strongest": 100, "kinetic_energy_and_motion": "O 97%; stretches In–O"}, {"frequency_cm-1": 556, "symmetry": "A1g", "area_percent_of_strongest": 50, "kinetic_energy_and_motion": "O 87%; stretches Zn–O"}, {"frequency_cm-1": 625, "symmetry": "A1g", "area_percent_of_strongest": 5, "kinetic_energy_and_motion": "O 94%; stretches Zn–O"}, {"frequency_cm-1": 736, "symmetry": "E2g", "area_percent_of_strongest": "<1", "kinetic_energy_and_motion": "O 89%; stretches In–O"}], "optical_modes_by_where_symmetry_allows_them": {"Raman": "5A1g + 5E1g + 7E2g", "infrared": "7A2u + 7E1u", "neither Raman nor infrared": "7B1g + 6B2u + 6E2u"}, "mean_electronic_permittivity": 4.46}, "structure": {"cell": {"a": 3.388, "c": 33.008}, "sites": [["Zn", "4e", 0, 0, 0.1665], ["Zn", "4f", "1/3", "2/3", 0.0906], ["In", "2a", 0, 0, 0], ["In", "2c", "1/3", "2/3", 0.25], ["O", "2b", 0, 0, 0.25], ["O", "4e", 0, 0, 0.1071], ["O", "4f", "1/3", "2/3", 0.0314], ["O", "4f", "1/3", "2/3", 0.1836]], "relaxed_in": "r²SCAN", "starting_structure": "a calculated one from the Alexandria database"}, "ground_state": {"method": "r²SCAN", "program": "dft", "energy_above_hull_meV_per_atom": 79, "magnetic_order": "none"}, "notes_on_the_results": {"notes": ["Its lines under 50 cm⁻¹ aren't counted among the strongest, in the shares or in the efficiencies. They lie close to the laser's own line, and their areas go nearly as the inverse square of an unsure frequency. As calculated, and in percent of the strongest line above 50 cm⁻¹, the area is under 1 at 26 cm⁻¹.", "In the vibration at 509 cm⁻¹, with the largest move of an atom taken as 0.1 Å, the first-order changes of length include −0.01 to +0.03 Å for Zn–O (1.95 to 2.04 Å long, and changing most at 2.04) and −0.10 to 0.00 Å for In–O (1.96 to 2.21 Å long, and changing most at 2.19).", "For the three strongest lines above 50 cm⁻¹, the sites with at least 15% of the kinetic energy are: O4 (94%) in the A1g line at 509 cm⁻¹; O2 (85%) in the A1g line at 556 cm⁻¹; O3 (94%) in the A1g line at 625 cm⁻¹. An element's sites are numbered in the structure's order.", "With a least direct gap of only 1.13 eV in r²SCAN, the Raman strengths are rough, and in our test a gap of 1.2 eV gave ZnO the wrong strongest line. They grow fast as a gap narrows, so any error in the gap shows in them, and a laser of 2.33 eV that is near the real gap, or above it, gives other strengths, by resonance.", "Its harmonic spectrum, by frozen waves, has a mode of 89i cm⁻¹ at K, so the crystal may distort at 0 K, and all of this is for the undistorted structure."]}, "run_times": {"this_property": ["r²SCAN DFPT Γ-point phonons, permittivity and Born charges with their ground state (26 atoms, 81 k-points, further k-points of its own for the field's response): 2.8 min on 16 vCPUs (AMD EPYC).", "r²SCAN DFPT Raman tensors and χ⁽²⁾ with their ground state (26 atoms, 49 k-points, 450-point k-mesh for the density and further k-points of its own for the field's response): 34 s on one H100 GPU.", "Together these used 44 vCPU-minutes and 34 s of an H100."]}}